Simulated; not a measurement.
{"formula": "BaScZn2", "space_group": "P4/mmm", "property": "relaxed structure and formation energy", "method": {"name": "r²SCAN", "program": "dft", "known_error": "On alloys and other crystals with few anions or none in our tests, it missed measured formation enthalpies by 0.05 eV per atom and volumes by 1.5% on average. Its competing phases and elements may have used any of our builds. Put on one zero, their energies agreed within 0.13 meV per atom in nine of ten, but about one magnetic run in fifty ended in another state."}, "notes": ["A learned potential took the relaxation's first steps, and DFT finished it. No distortion of lower symmetry was looked for, except any that an order of spins or orbitals brings, so the crystal may be unstable against one.", "The hull is built from a list of measured and predicted phases of these elements, in the same method. Most of those were relaxed by a learned potential and then loosely by DFT, which in a few left the potential's cell as it was.", "In our tests the cohesive energies of 22 transition metals missed by 0.4 eV per atom on average, and a compound carries its elements' errors in proportion.", "The states at the Fermi level are averaged over about 0.1 eV.", "The formation energy is relative to bcc Ba, hcp Sc (ferromagnetic in r²SCAN, unlike the real metal; the moments lower that metal by about 40 meV per Sc atom) and hcp Zn.", "Our list of phases has no other structure of this formula, so none was compared."], "structure": {"cell": {"a": 3.586, "c": 7.644}, "sites": [["Ba", "1a", 0, 0, 0], ["Sc", "1b", 0, 0, 0.5], ["Zn", "2h", 0.5, 0.5, 0.321]], "relaxed_in": "r²SCAN", "before_relaxation": {"source": "a calculated one from the Alexandria database", "space_group": "P4/mmm", "cell": {"a": 3.632, "c": 7.638}, "sites": [["Ba", "1a", 0, 0, 0], ["Sc", "1b", 0, 0, 0.5], ["Zn", "2h", 0.5, 0.5, 0.319]]}}, "values": {"formation_energy_eV_per_atom": -0.218, "energy_above_hull_meV_per_atom": 96, "cohesive_energy_eV_per_atom": 2.47, "band_gap_eV": 0.0, "states_at_fermi_level_per_eV_per_atom": 0.6, "unenhanced_sommerfeld_coefficient_mJ_per_K2_per_mol_of_atoms": 1.42, "density_g_per_cm3": 5.29, "volume_Å3_per_atom": 24.57, "magnetic_order": "none", "dimensions_of_bonding": 3, "is_polar": false, "nearest_neighbours_Å": {"Zn–Zn": 2.74, "Sc–Zn": 2.88, "Ba–Zn": 3.53}, "neighbours": {"Ba": "8 Zn at 3.53 Å, 4 Ba at 3.59 Å and 2 Sc at 3.82 Å", "Sc": "8 Zn at 2.88 Å, 4 Sc at 3.59 Å and 2 Ba at 3.82 Å", "Zn": "1 Zn at 2.74 Å, 4 Sc at 2.88 Å and 4 Ba at 3.53 Å"}, "lowest_mixture_of_other_formulas": [{"formula": "ScZn", "space_group": "Pm-3m", "share_of_atoms": 0.4, "formation_energy_eV_per_atom": -0.407, "structure_is_from": "the Materials Project"}, {"formula": "BaScZn4", "space_group": "P6/mmm", "share_of_atoms": 0.3, "formation_energy_eV_per_atom": -0.353, "structure_is_by_analogy": true}, {"formula": "Ba2Zn", "space_group": "I4/mmm", "share_of_atoms": 0.3, "formation_energy_eV_per_atom": -0.149, "structure_is_from": "the Materials Project"}], "energy_above_that_mixture_meV_per_atom": 96}, "notes_on_the_results": {"notes": ["No lower state came from starting with parallel or opposed spins. The first, coarse run had moments, which died in the relaxation."]}, "run_times": {"relaxation_and_ground_state": ["The learned potential PET-MAD, first guess at the structure, which DFT may not use (4 atoms): 13 s on 4 vCPUs (Intel Xeon).", "r²SCAN single point, 12 runs: from 5 s (4 atoms, 294 k-points, light settings) to 13 s (8 atoms, 196 k-points, spin-polarised, light settings) on 4 vCPUs (AMD EPYC), summing to 92 s.", "r²SCAN relaxation, 2 runs (4 atoms, 384 k-points, spin-polarised, 5 steps): 22 to 23 s each on 4 vCPUs (AMD EPYC).", "r²SCAN relaxation (4 atoms, 2,028 k-points, 5 steps): 10 s on 16 vCPUs (AMD EPYC).", "r²SCAN single point with band energies (4 atoms, 432 k-points, bands at 205 k-points): 12 s on 4 vCPUs (AMD EPYC).", "Together these used 13 vCPU-minutes."]}}